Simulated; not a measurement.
{"formula": "LaPt2Al2", "space_group": "I4/mmm", "property": "orbital make-up of the electronic states", "method": {"name": "r²SCAN, with Löwdin's projections of the states", "program": "our DFT code", "known_error": "In our tests on 61 crystals, our DFT code and VASP agreed within 0.05 eV on a centre and 1 point on a share nine times in ten, but another choice of orbitals often changes a share by 10 to 60% of itself, and typically moves a centre by 0.1 eV, or by 0.3 for an early metal's d and 0.7 for a metal's p."}, "notes": ["Our DFT code projects the states on free atoms' orbitals, made orthogonal by Löwdin's method, and our own script averages over energy, so counts and shares are approximate.", "A shell's centre is the mean energy of the middle 80% of its filled states, over all its element's atoms, and its marks are the means around their 10% and 90% points. Its count includes its share of the bonds, so a formally empty shell has one too.", "Energies are from the Fermi level, and states are counted down to −12 eV, or −17 for La 5d and Al 3p. A shell may have gaps between its marks, so its centre is a mean and needn't be a level. Weight in a distant band can pull a mark far out, and the centre too.", "Densities of states are of both spins, and are converged to about 5%, except beside narrow peaks and in dips. Those at the Fermi level are averaged over about 0.1 eV, so beside a steep edge they take in its tail.", "The rest of the states lies in shells that aren't named, such as most elements' outer s, or in no orbital, as between the atoms. Most metals' empty p shells aren't projected on, so their neighbours' counts and shares take in part of that weight.", "The d shell of La is wide enough to take in part of the neighbours' states, so its weight in the filled states and at the Fermi level can be too high.", "The f shell of La is empty in the free atom, so its count is mixed in from other states, and its weight in the filled states and at the Fermi level depends much on the projection.", "These states are calculated without spin–orbit coupling, which would split Pt 5d."], "values": {"filled_shells": {"La 5d": {"electrons_per_atom": 2.0, "centre_eV": -2.74, "lower_mark_eV": -6.1, "upper_mark_eV": -0.3}, "La 4f": {"electrons_per_atom": 0.2, "centre_eV": -2.11, "lower_mark_eV": -4.9, "upper_mark_eV": -0.1}, "Pt 5d": {"electrons_per_atom": 9.0, "centre_eV": -3.88, "lower_mark_eV": -5.2, "upper_mark_eV": -2.3}, "Al 3p": {"electrons_per_atom": 2.1, "centre_eV": -3.68, "lower_mark_eV": -7.2, "upper_mark_eV": -0.4}}, "states_at_the_fermi_level_per_eV_per_atom": 0.62, "mean_states_per_eV_per_atom_in_ranges_from_the_fermi_level": {"−1.5 to 0 eV": 0.48, "−0.3 to 0 eV": 0.62, "0 to 0.3 eV": 0.65, "0 to 1.5 eV": 0.5}, "shares_at_the_fermi_level_percent": {"Al 3p": 37, "La 5d": 27, "Pt 5d": 17, "La 4f": 4, "the rest": 16}, "states_at_the_fermi_level_per_eV_per_atom_of_its_element": {"La 5d": 0.83, "La 4f": 0.13, "Pt 5d": 0.26, "Al 3p": 0.57}}, "structure": {"cell": {"a": 4.192, "c": 11.205}, "sites": [["La", "2a", 0, 0, 0], ["Pt", "4e", 0, 0, 0.3766], ["Al", "4d", 0, 0.5, 0.25]], "relaxed_in": "r²SCAN", "starting_structure": "a calculated one from the Alexandria database"}, "ground_state": {"method": "r²SCAN", "program": "our DFT code", "energy_above_hull_meV_per_atom": 0, "magnetic_order": "none"}, "notes_on_the_results": {"notes": ["Within 1.5 eV of the Fermi level the density of states, per eV and atom and averaged over about 0.1 eV, is highest (0.65) at +0.15 eV. Within 1.5 eV of the Fermi level it is lowest (0.39) at +1.40 eV."]}, "run_times": {"this_property": ["Our DFT code, r²SCAN single point with density of states (5 atoms, 9×9×9 k-mesh, 17×17×17 k-mesh for the density of states): 37 s on 4 vCPUs (AMD EPYC)."]}}